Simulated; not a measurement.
{"formula": "HgGa2S4", "space_group": "I-4", "property": "phonon spectrum", "method": {"name": "harmonic phonons by finite displacements in r²SCAN", "program": "The DFT code for the forces and phonopy 4.13 for the interpolation, with our own scripts for the force constants and sums", "known_error": "In our tests of r²SCAN on insulators without moments, the highest optical frequency at Γ, without any longitudinal shift, was typically 1.3% from the measured one (91 crystals) and the entropy at 298 K 1.2% (62), with nine in ten within about 6 and 4%, but one soft polar mode was 30% too low."}, "notes": ["The force constants are from frozen waves at 4 distinct wavevectors, on a superlattice that is at least 11 Å across.", "The LO–TO splitting is from Born charges and ε∞ found by perturbation theory with r²SCAN.", "The optical frequencies at Γ are without the shift of the longitudinal modes.", "The sums over the modes are given whether or not the crystal survives to each temperature, and leave out anharmonicity and thermal expansion.", "An instability between the calculated wavevectors could be missed, as could a weak one to a uniform strain.", "The Debye temperature is that of a Debye spectrum with the same mean frequency, and can lie far from the usual one, which rests on the sound waves.", "The dispersion's lines are in the reciprocal axes of the conventional cell, and run from Γ up to the wave that doubles the primitive cell. A point with * is interpolated, which is least sure for the lowest branches, and can make a real mode imaginary. At ζ = 0 the longitudinal modes have their shift for that direction.", "Wavevectors q are in the reciprocal axes of the conventional cell.", "The values leave out spin–orbit coupling.", "The remaining notes are on the crystal's structure and ground state.", "The gap in r²SCAN is typically 20 to 30% too narrow, by our tests."], "caution": "The crystal's structure or ground state is in some doubt; see the notes after the results.", "structure": {"cell": {"a": 5.588, "c": 10.26}, "sites": [["Hg", "2a", 0, 0, 0], ["Ga", "2b", 0, 0, 0.5], ["Ga", "2c", 0, 0.5, 0.25], ["S", "8g", 0.2306, 0.2269, 0.6365]], "relaxed_in": "r²SCAN", "starting_structure": "a measured one from the Crystallography Open Database"}, "values": {"has_imaginary_modes": false, "highest_frequency_cm-1": 387, "optical_frequencies_at_gamma_cm-1": [54, 59, 59, 132, 132, 158, 216, 223, 223, 235, 300, 310, 310, 312, 354, 356, 356, 363], "highest_longitudinal_frequency_at_gamma_cm-1": 387, "frequencies_at_zone_boundary_cm-1": {"q = (1/2, 0, 1/2)": [33, 48, 54, 68, 82, 103, 117, 128, 154, 202, 219, 222, 248, 291, 309, 322, 345, 350, 356, 365, 370], "q = (1/2, 1/2, 0)": [37, 40, 42, 75, 88, 90, 112, 124, 166, 210, 215, 222, 249, 291, 304, 317, 338, 343, 360, 363, 371], "q = (0, 0, 1)": [38, 38, 43, 89, 89, 111, 121, 121, 136, 209, 220, 220, 245, 298, 325, 325, 325, 351, 351, 364, 378]}, "dispersion_cm-1": {"(ζ, 0, 0)": {"ζ = 0": [0, 0, 0, 54, 59, 67, 132, 133, 158, 216, 223, 231, 235, 300, 310, 312, 342, 354, 356, 363, 377], "ζ = 1/4*": [27, 33, 44, 62, 67, 71, 124, 132, 160, 208, 216, 229, 244, 296, 306, 318, 344, 352, 359, 363, 373], "ζ = 1/2*": [35, 47, 54, 72, 81, 97, 114, 130, 156, 203, 217, 223, 248, 292, 304, 325, 344, 352, 357, 364, 369], "ζ = 3/4*": [41, 45, 46, 83, 87, 108, 115, 125, 146, 210, 215, 221, 246, 296, 308, 327, 342, 347, 353, 366, 373], "ζ = 1": [38, 38, 43, 89, 89, 111, 121, 121, 136, 209, 220, 220, 245, 298, 325, 325, 325, 351, 351, 364, 378]}, "(ζ, ζ, 0)": {"ζ = 0": [0, 0, 0, 54, 59, 67, 132, 133, 158, 216, 223, 231, 235, 300, 310, 312, 342, 354, 356, 363, 377], "ζ = 1/8*": [21, 25, 35, 59, 63, 67, 130, 131, 160, 214, 219, 225, 244, 298, 309, 313, 342, 355, 357, 362, 376], "ζ = 1/4*": [33, 37, 52, 69, 74, 76, 122, 126, 163, 209, 212, 226, 250, 292, 308, 316, 342, 352, 357, 362, 373], "ζ = 3/8*": [36, 42, 46, 74, 84, 88, 115, 123, 165, 210, 211, 225, 251, 290, 305, 317, 338, 347, 359, 363, 371], "ζ = 1/2": [37, 40, 42, 75, 88, 90, 112, 124, 166, 210, 215, 222, 249, 291, 304, 317, 338, 343, 360, 363, 371]}, "(0, 0, ζ)": {"ζ = 0": [0, 0, 0, 57, 59, 59, 132, 132, 169, 216, 223, 223, 252, 300, 310, 310, 330, 354, 356, 356, 387], "ζ = 1/4*": [17, 17, 29, 60, 62, 62, 131, 131, 165, 216, 223, 223, 251, 299, 312, 312, 329, 355, 355, 356, 386], "ζ = 1/2*": [30, 30, 43, 72, 72, 75, 128, 128, 156, 214, 222, 222, 248, 299, 317, 317, 327, 354, 354, 359, 383], "ζ = 3/4*": [36, 36, 43, 83, 83, 98, 124, 124, 144, 211, 220, 220, 246, 298, 323, 323, 326, 352, 352, 363, 380], "ζ = 1": [38, 38, 43, 89, 89, 111, 121, 121, 136, 209, 220, 220, 245, 298, 325, 325, 325, 351, 351, 364, 378]}}, "density_of_states": {"bin_width_cm-1": 20, "percent_of_modes": [0, 6, 8, 7, 6, 5, 6, 3, 2, 0, 9, 5, 5, 0, 5, 7, 4, 13, 9, 0]}, "mean_frequency_cm-1": 208, "mean_frequency_by_element_cm-1": {"Hg": 59, "Ga": 181, "S": 259}, "debye_temperature_of_the_mean_frequency_K": 399, "widest_gap_cm-1": 36, "branch_groups": [{"branches": 9, "range_cm-1": [0, 169], "kinetic_energy_percent": {"Ga": 42, "Hg": 31, "S": 27}}, {"branches": 4, "range_cm-1": [202, 252], "kinetic_energy_percent": {"S": 81, "Ga": 14}}, {"branches": 8, "range_cm-1": [288, 387], "kinetic_energy_percent": {"S": 79, "Ga": 20}}], "zero_point_energy_meV_per_atom": 38.7, "vibrational_free_energy_meV_per_atom": {"50 K": 38, "100 K": 33, "200 K": 15, "298 K": -14, "600 K": -142, "1000 K": -372}, "vibrational_entropy_J_per_K_mol_atoms": {"50 K": 5.0, "100 K": 11.9, "200 K": 23.5, "298 K": 32.1, "600 K": 48.5, "1000 K": 61.1}, "isochoric_heat_capacity_J_per_K_mol_atoms": {"50 K": 7.0, "100 K": 13.2, "200 K": 20.1, "298 K": 22.5, "600 K": 24.3, "1000 K": 24.7}, "isochoric_specific_heat_at_298_K_J_per_g_K": 0.336, "mean_on_site_force_constant_N_per_m": {"Hg": 71, "Ga": 181, "S": 144}, "rms_displacement_along_one_axis_at_298_K_Å": {"Hg": 0.141, "Ga": 0.104, "S": 0.108}, "rms_displacement_along_one_axis_at_0_K_Å": {"Hg": 0.043, "Ga": 0.045, "S": 0.052}, "rms_displacement_by_axis_at_298_K_Å": {"Hg": {"c": 0.156, "perpendicular to c": 0.133}, "Ga": {"c": 0.102, "perpendicular to c": 0.106}, "S": {"c": 0.109, "perpendicular to c": 0.107}}}, "ground_state": {"method": "r²SCAN", "program": "dft", "energy_above_hull_meV_per_atom": 0, "magnetic_order": "none"}, "notes_on_the_results": {"notes": ["The zone's boundary is listed only where a wave doubles the cell. The softest mode there has 79% of its kinetic energy on Hg, 11% on Ga and 10% on S, and moves the atoms mostly along c. Hg moves furthest.", "The remaining notes are on the crystal's structure and ground state.", "Learned potentials relaxed some other structures of this formula and put them higher, and DFT didn't calculate them, so one may still be lower."]}, "run_times": {"this_property": ["r²SCAN single point, 51 runs: from 16 s (7 atoms, 128 k-points) to 65 s (14 atoms, 64 k-points) on 4 vCPUs, summing to 26 min.", "r²SCAN DFPT permittivity and Born charges with their ground state (7 atoms, 5×5×5 k-mesh, further k-points of its own for the field's response): 23 s on 16 vCPUs (AMD EPYC).", "phonopy, phonon spectrum and thermal properties from given force constants (7 atoms): 4 s on 4 vCPUs (AMD EPYC).", "phonopy, phonon density of states from given force constants (7 atoms): 2 s on 4 vCPUs (AMD EPYC).", "phonopy, phonon dispersion from given force constants (7 atoms): 2 s on 4 vCPUs (AMD EPYC).", "Together these used 1.8 vCPU-hours."]}}